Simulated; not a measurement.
{"formula": "VCr2Mn", "space_group": "F-43m", "property": "magnetic ground state among collinear orders", "method": {"name": "r²SCAN", "program": "dft", "known_error": "On metals of V to Ni other than oxides and halides in our tests, it told rightly whether a magnet has a net moment or is an antiferromagnet in 82 of 96, made strong magnets' net moments 14% too large on average, and gave moments to 13 of 22 that have no magnetic order. Its competing phases and elements may have used any of our builds. Put on one zero, their energies agreed within 0.13 meV per atom in nine of ten, but about one magnetic run in fifty ended in another state."}, "notes": ["The moments are spins alone, and a site's is that within a sphere whose radius is about 0.4 of its atom's shortest bond.", "A label such as Cr1 counts that element's sites, in the structure's order.", "The polarisation is averaged over about 0.1 eV.", "Moments that are too large can reverse the polarisation's sign, as they do in iron.", "r²SCAN puts the magnetic metals Cr, Fe and Co too low in energy beside many of their compounds, so one that has been made can seem unstable, most of all where that element is among its competing phases.", "In our tests r²SCAN made most magnetic metals' net moments too large, a few by over half. A weak moment can be several times too large, and even a large one may not be real.", "r²SCAN's large moments on Cr made several metals' volumes over 5% too large in our tests."], "caution": "Some of these results are doubtful; see the notes after them.", "structure": {"cell": {"a": 5.944}, "sites": [["V", "4a", 0, 0, 0], ["Cr", "4b", 0.5, 0.5, 0.5], ["Cr", "4c", 0.25, 0.25, 0.25], ["Mn", "4d", 0.75, 0.75, 0.75]], "relaxed_in": "r²SCAN", "starting_structure": "a calculated one from the Open Quantum Materials Database"}, "values": {"magnetic_order": "ferrimagnetic", "kind_of_order_is_decided_in_this_method": true, "net_moment_μB_per_formula_unit": 0.05, "magnetisation_T": 0.011, "site_moments_μB": {"V": -1.87, "Cr1": -2.73, "Cr2": 2.31, "Mn": 2.81}, "spin_polarisation_at_fermi_level_percent": 40, "list_of_orders": [{"order": "the ground state's order (spins opposed in all of the Cr2–V pairs at 2.57 Å and all of the Mn–V pairs at 2.57 Å)", "energy_meV_per_magnetic_atom": 0}, {"order": "spins opposed in 1/4 of the Cr2–V pairs at 2.57 Å and 3/4 of the Mn–V pairs at 2.57 Å (0.3 μB on V, 1.1 to 1.9 μB on Cr and 2.1 μB on Mn)", "energy_meV_per_magnetic_atom": 333}, {"order": "spins opposed in 1/4 of the Cr2–V pairs at 2.57 Å and 3/4 of the Mn–V pairs at 2.57 Å (0.3 μB on V, 1.0 to 1.9 μB on Cr and 2.1 μB on Mn)", "energy_meV_per_magnetic_atom": 333}]}, "ground_state": {"method": "r²SCAN", "program": "dft", "energy_above_hull_meV_per_atom": 30}, "notes_on_the_results": {"notes": ["By their coarse meshes of k-points, the list's energies can be several meV off.", "Spins are opposed in all of the Cr1–Cr2 pairs at 2.57 Å and in all of the Cr1–Mn pairs at 2.57 Å.", "This is the lowest state found from 21 collinear starts. The list's distances and energies, per V or Cr or Mn atom, are from rougher runs with fewer k-points, on the structure relaxed from parallel spins. Some spins of a parallel start turned over by themselves, so there is no relaxed parallel state to compare with. The list leaves out further states, from +340 up."]}}